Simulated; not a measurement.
{"formula": "YFe", "space_group": "P6_3/mmc", "property": "orbital make-up of the electronic states", "method": {"name": "r²SCAN+rVV10, with Löwdin's projections of the states", "program": "our DFT code", "known_error": "In our tests on 61 crystals, our DFT code and VASP agreed within 0.05 eV on a centre and 1 point on a share nine times in ten, but another choice of orbitals often changes a share by 10 to 60% of itself, and typically moves a centre by 0.1 eV, or by 0.3 for an early metal's d and 0.7 for a metal's p."}, "notes": ["Our DFT code projects the states on free atoms' orbitals, made orthogonal by Löwdin's method, and our own script averages over energy, so counts and shares are approximate.", "A shell's centre is the mean energy of the middle 80% of its filled states, over all its element's atoms, and its marks are the means around their 10% and 90% points. Its count includes its share of the bonds, so a formally empty shell has one too.", "Energies are from the Fermi level, and states are counted down to −12 eV, or −17 for Y 4d. A shell may have gaps between its marks, so its centre is a mean and needn't be a level. Weight in a distant band can pull a mark far out, and the centre too.", "Densities of states are of both spins, and are converged to about 5%, except beside narrow peaks and in dips. Those at the Fermi level are averaged over about 0.1 eV, so beside a steep edge they take in its tail.", "The rest of the states lies in shells that aren't named, such as most elements' outer s, or in no orbital, as between the atoms. Most metals' empty p shells aren't projected on, so their neighbours' counts and shares take in part of that weight.", "The d shell of Y is wide enough to take in part of the neighbours' states, so its weight in the filled states and at the Fermi level can be too high.", "The remaining notes are on the crystal's structure and ground state.", "r²SCAN puts the magnetic metals Cr, Fe and Co too low in energy beside many of their compounds, so one that has been made can seem unstable, most of all where that element is among its competing phases.", "r²SCAN+rVV10 can give a metal moments that are too large, or that the real one lacks, and can choose the wrong order."], "caution": "The crystal's structure or ground state is in some doubt; see the notes after the results.", "structure": {"cell": {"a": 3.85, "c": 14.294}, "sites": [["Y", "4f", "1/3", "2/3", 0.6142], ["Fe", "2b", 0, 0, 0.25], ["Fe", "2c", "1/3", "2/3", 0.25]], "relaxed_in": "r²SCAN+rVV10", "starting_structure": "a calculated one from the Alexandria database"}, "values": {"filled_shells": {"Y 4d": {"electrons_per_atom": 2.0, "centre_eV": -1.53, "lower_mark_eV": -3.3, "upper_mark_eV": -0.3}, "Fe 3d": {"electrons_per_atom": 6.9, "centre_eV": -1.92, "lower_mark_eV": -3.4, "upper_mark_eV": -0.7}}, "states_at_the_fermi_level_per_eV_per_atom": 0.79, "mean_states_per_eV_per_atom_in_ranges_from_the_fermi_level": {"−1.5 to 0 eV": 1.56, "−0.3 to 0 eV": 0.85, "0 to 0.3 eV": 0.5, "0 to 1.5 eV": 0.94}, "shares_at_the_fermi_level_percent": {"Fe 3d": 46, "Y 4d": 38, "the rest": 16}, "states_at_the_fermi_level_per_eV_per_atom_of_its_element": {"Y 4d": 0.59, "Fe 3d": 0.73}}, "ground_state": {"method": "r²SCAN+rVV10", "program": "our DFT code", "energy_above_hull_meV_per_atom": 161, "magnetic_order": "antiferromagnetic"}, "notes_on_the_results": {"notes": ["Within 1.5 eV of the Fermi level the density of states, per eV and atom and averaged over about 0.1 eV, is highest (2.74) at −1.25 eV. It stays above half of that from −1.43 to −0.53 eV. Within 1.5 eV of the Fermi level it is lowest (0.47) at +0.15 eV.", "The remaining notes are on the crystal's structure and ground state.", "Another structure of this formula, one built by analogy in space group Pnma, lies 26 meV per atom below the crystal."]}, "run_times": {"this_property": ["Our DFT code, r²SCAN+rVV10 single point with density of states (8 atoms, 363 k-points, 2,000-point k-mesh for the density of states, spin-polarised): 55 s on 16 vCPUs (AMD EPYC)."]}}